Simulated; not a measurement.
{"formula": "ZrSe2S", "space_group": "P2_1/m", "property": "orbital make-up of the electronic states", "method": {"name": "r²SCAN+rVV10, with Löwdin's projections of the states", "program": "our DFT code", "known_error": "In our tests on 61 crystals, our DFT code and VASP agreed within 0.05 eV on a centre and 1 point on a share nine times in ten, but another choice of orbitals often changes a share by 10 to 60% of itself, and typically moves a centre by 0.1 eV, or by 0.3 for an early metal's d and 0.7 for a metal's p."}, "notes": ["Our DFT code projects the states on free atoms' orbitals, made orthogonal by Löwdin's method, and our own script averages over energy, so counts and shares are approximate.", "A shell's centre is the mean energy of the middle 80% of its filled states, over all its element's atoms, and its marks are the means around their 10% and 90% points. Its count includes its share of the bonds, so a formally empty shell has one too.", "Energies are from the valence-band top, and states are counted down to −17 eV. A shell may have gaps between its marks, so its centre is a mean and needn't be a level. Weight in a distant band can pull a mark far out, and the centre too.", "The shares of the highest filled and the lowest empty state are means over any states that are degenerate with them. Those within 0.3 eV can differ, since a flatter band nearby can outweigh that state.", "The rest of the states lies in shells that aren't named, such as most elements' outer s, or in no orbital, as between the atoms. Most metals' empty p shells aren't projected on, so their neighbours' counts and shares take in part of that weight.", "These states are calculated without spin–orbit coupling, which would split Se 4p."], "caution": "The crystal's structure or ground state is in some doubt; see the notes after the results.", "values": {"filled_shells": {"Zr 4d": {"electrons_per_atom": 2.8, "centre_eV": null, "lower_mark_eV": null, "upper_mark_eV": -1.0}, "Se 4p": {"electrons_per_atom": 4.4, "centre_eV": -2.82, "lower_mark_eV": -5.2, "upper_mark_eV": -1.0}, "S 3p": {"electrons_per_atom": 4.3, "centre_eV": -3.61, "lower_mark_eV": -6.1, "upper_mark_eV": -1.3}}, "shares_within_0.3_eV_of_the_valence_band_top_percent": {"Se 4p": 78, "Zr 4d": 13, "S 3p": 8, "the rest": 2}, "shares_within_0.3_eV_of_the_conduction_band_bottom_percent": {"Zr 4d": 44, "Se 4p": 26, "S 3p": 20, "the rest": 10}, "shares_of_the_highest_filled_state_percent": {"Se 4p": 87, "Zr 4d": 7, "S 3p": 4, "the rest": 1}, "shares_of_the_lowest_empty_state_percent": {"Se 4p": 40, "S 3p": 25, "Zr 4d": 25, "the rest": 10}}, "structure": {"cell": {"a": 5.348, "b": 3.731, "c": 9.308, "beta": 97.83}, "sites": [["Zr", "2e", 0.2093, 0.25, 0.3384], ["Se", "2e", 0.6317, 0.25, 0.8476], ["Se", "2e", 0.7345, 0.25, 0.4441], ["S", "2e", 0.0372, 0.25, 0.8178]], "relaxed_in": "r²SCAN+rVV10", "starting_structure": "a calculated one from the Open Quantum Materials Database"}, "ground_state": {"method": "r²SCAN+rVV10", "program": "our DFT code", "energy_above_hull_meV_per_atom": 40, "magnetic_order": "none"}, "notes_on_the_results": {"notes": ["Part of Zr 4d lies far down, among the s bands, which pull its lower mark down to −9.9 eV, and can pull its centre too, which comes out at −3.14 eV, so neither is given as a value.", "The remaining notes are on the crystal's structure and ground state.", "The crystal lies 40 meV per atom above another structure of this formula, one from OQMD in space group P2_1/m too but with its atoms arranged differently.", "At its size, the gap in r²SCAN+rVV10 is typically 20 to 40% too narrow, by our tests, and can be under half the real one."]}, "run_times": {"this_property": ["Our DFT code, r²SCAN+rVV10 single point with density of states (8 atoms, 192 k-points, 990-point k-mesh for the density of states): 24 s on 16 vCPUs (AMD EPYC)."]}}